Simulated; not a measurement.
{"property": "capture of carriers at a defect's level", "host": "4H-SiC", "formula": "SiC", "space_group": "P6_3mc", "defect": "As on a site of Si next to N on a site of C", "symbol": "As_Si–N_C", "level": "(+2/+1)", "lies_on": "the hexagonal site of C and the quasi-cubic site of Si", "series": ["Capture at the levels of As_Si–N_C in 4H-SiC", "Capture at the (+2/+1) level of As_Si in 4H-SiC, alone and with a neighbouring defect", "Capture at the (+2/+1) level of N_C in 4H-SiC, alone and with a neighbouring defect"], "method": "Every value is calculated by DFT, and not measured, in our plane-wave PAW DFT code. Each is under its method's name: the screened hybrid HSE06; DD-r²SCAN, which is r²SCAN with a share of 1/ε∞ = 0.151 of unscreened exact exchange; the middle-range hybrid HISS; or plain r²SCAN, whose gap is too narrow. The cell has 160 sites, on r²SCAN's lattice, with a shifted 2×2×2 k-mesh and smooth cutoffs centred on 480 eV (HSE06 and HISS) and 510 eV (DD-r²SCAN and r²SCAN). Each charge's start came from a search of many sites, shapes and spins in r²SCAN and HSE06, on an earlier build. HSE06 relaxed those starts. To find two states that a downhill path joins, one charge's structure is then given the other charge and relaxed. Each method relaxed both states at those spins, and followed each along the line through the minima, with closed shells kept unpolarised. Lower electronic states were searched for at both minima's structures, and not at the other points. The points take a looser SCF tolerance than the default, which moved a test's energy by under 0.2 meV. Where the carrier leaves its orbital on the defect, the difference of the two curves is extended as a straight line. Levels have Kumagai and Oba's correction (Phys. Rev. B 89, 195205), and count from that method's own band edges. The ions beyond the cell are added, as a second vibration that a point charge displaces, to the relaxation energies, Huang–Rhys factors, light, barriers and cross-sections. Cross-sections follow Alkauskas, Yan and Van de Walle (Phys. Rev. B 90, 075202), on each method's anharmonic curves. All take HSE06's electron–phonon coupling with the bands within 26 meV of the edge, uncorrected for the cell's charge, and a point charge's Sommerfeld factor at HSE06's harmonic mean mass. That analysis is by our own code. There is no spin–orbit coupling, dispersion term, vibrational entropy or narrowing of the gap by vibrations.", "lab_check": {"result": "This kind missed most of the marks that were set before it was compared with measurements. Only its levels passed. The figures are HSE06's, mostly for Si, Ge and GaN, and no gate oxide or silicon nitride was checked.", "levels": "Passed in HSE06 and DD-r²SCAN, and missed in the other two. 55 of 57 were found, and missed by 0.13 eV on average (10% of the gap), and by up to 0.67. DD-r²SCAN's missed by 0.13, HISS's by 0.18 and r²SCAN's by 0.28. Differences within a host missed by 0.14 eV, which is 90% of their mean size, though those over 0.2 eV had the right sign in 93% of pairs. The only three in oxides (Ga₂O₃ and ZnO) were all about 0.4 eV too shallow (34 to 71% of their depth). HSE06's gaps of GaN and AlN are 8% too narrow, and the other hybrids' 5 to 16% too wide. Oxides' gaps may be further off.", "relaxation_energies": "Missed. 20 were too large by 0.17 eV on average (53% of the measured mean), as an offset and not a factor, and the other hybrids' were larger still. In GaN about 0.07 eV of that comes from how the measured ones are defined. Changes within a host were good to 28%, and those over 0.1 eV had the right sign in 96% of pairs. Ten phonon energies were 37% too low, largely as they leave out the ions beyond the cell.", "light": "Missed. All 16 energies were too low, by 0.45 eV on average (17%; DD-r²SCAN's missed by 12% and HISS's by 11%) and by up to 1.3 in ZnO, though changes over 0.2 eV within a host all had the right sign. Ten widths in GaN were within 11% on average, but their order was unreliable.", "cross_sections": "Missed badly. 30 of 44 got a value. The 16 that release under three times their relaxation energy were off by a median factor of 10, and by up to 10⁵. The other 14 were off by a median factor of about 6,000, and by up to 10¹⁰ or more, nearly all too low, as were all 7 at attractive centres.", "barriers": "Missed. The cross-sections' own had a value for only 11, which missed by 0.02 eV on average, or as much as their size. Of the 16 classical barriers on the curves, 8 were under 0.1 eV, and the rest were 0.12 to 2.3 eV. So a high barrier or a small cross-section here doesn't show that the real capture is slow."}, "known_error": "A random sample, of 69 levels of 25 defects, was repeated in HSE06 in a cell about twice as large, at one k-point. In gaps over 2 eV the levels moved by 0.3% of the gap on average, the relaxation energies by 1.5% of their mean and the barriers by 5% of theirs. In narrower gaps those were 1.3%, 7% and 27%, the last mostly in a few cases. Cross-sections typically moved under twofold, but at worst by over 10⁵ (in Ge). By the later, fuller set of those repeats, about one in nine distances between the minima, and one in seven Huang–Rhys factors, moved by 10% or more. Searching 26 crossings in all coordinates changed their barriers by about 20% of their mean, and lowered 5 by over 0.1 eV. In a small cell, VASP's HSE06 repeated 172 sums of the two relaxation energies to 0.3% of their mean in the wider gaps, and to 0.5% in the narrower. In one more it ended in another electronic state, and was 55% higher. A barrier that rests on an extended curve is rough. Searching 61 defects again, with three times the random moves, found a lower state at 7 of their 183 stable charges (4%).", "definitions": "Q is the mass-weighted distance along the straight line from the higher charge's minimum (x = 0) to the lower's (x = 1). A charge's relaxation energy is its energy at the other's structure above its own minimum. Its phonon energy is from the cell's curvature along Q about that minimum, and its Huang–Rhys factor counts the phonons in its relaxation. A barrier on the curves is the least classical energy at which the two states meet, with the carrier at its band's edge. Tunnelling or a crossing off the line can make a real activation energy far lower, and a repulsive centre's field adds to it. Marcus's is (released − λ)²/4λ, for the mean relaxation energy λ, where the two are within twofold. A capture is inverted if it releases more than the final charge's relaxation energy. Light's energies are vertical ones, between the level and that band's edge. They're given where they lie in the gap and both charges keep the carrier on the defect, and don't show that it glows. A width is at half height, for a Gaussian. It takes one vibration along the line for all those in the cell, and so is narrower than they would give wherever soft and stiff ones both take part. A cross-section is for direct capture by many phonons alone, into one final structure, and is the coefficient over √(3kT/m), with the density-of-states mass. It leaves out capture through excited or hydrogen-like states, other vibrations, Auger capture and light, so a real one can be far larger. The carrier is taken to be in its band, though many oxides trap holes by themselves. A host's atom between the sites, with an empty site beside it, has sometimes just swung aside by about 1 Å, with its bonds whole. A small v is a vacancy.", "notes_with_values_in_HSE06_unless_they_name_another_method": ["Some of these results are doubtful; see the notes after them."], "band_gap_eV": {"HSE06": 3.14, "DD-r²SCAN": 3.5, "HISS": 3.68, "r²SCAN": 2.61}, "level_above_valence_band_eV": {"HSE06": 1.83, "DD-r²SCAN": 1.87, "HISS": 2.14, "r²SCAN": 1.33}, "distance_between_the_minima_u½Å": {"HSE06": 1.85, "DD-r²SCAN": 1.89, "HISS": 2.01, "r²SCAN": 1.79}, "longest_move_of_an_atom_Å": {"HSE06": 0.34, "DD-r²SCAN": 0.35, "HISS": 0.36, "r²SCAN": 0.34}, "part_of_each_relaxation_energy_from_ions_beyond_the_cell_eV": 0.09, "states": [{"charge": 2, "net_spin_μB": 0, "structure_in_HSE06": "One As lies on a 4-fold site of Si, with 3 C at 1.90 Å and 1 N at 1.96 Å. One N lies on a 4-fold site of C, with 3 Si at 1.92 to 1.93 Å and 1 As at 1.96 Å. Those two atoms are 1.96 Å apart.", "relaxation_energy_eV": {"HSE06": 1.08, "DD-r²SCAN": 1.09, "HISS": 1.24, "r²SCAN": 0.97}, "phonon_energy_meV": {"HSE06": 61, "DD-r²SCAN": 60, "HISS": 62, "r²SCAN": 58}, "Huang_Rhys_factor": {"HSE06": 17.0, "DD-r²SCAN": 18.0, "HISS": 19.0, "r²SCAN": 16.0}}, {"charge": 1, "net_spin_μB": 1, "structure_in_HSE06": "One As lies on a 4-fold site of Si, with 3 C at 1.92 Å and 1 N at 2.39 Å. One N lies 0.38 Å from a 4-fold site of C, with 3 Si at 1.80 to 1.81 Å. Those two atoms are 2.39 Å apart.", "relaxation_is_a_rough_one_from_an_extended_curve_in": "HSE06 and r²SCAN", "relaxation_energy_eV": {"HSE06": 0.94, "DD-r²SCAN": 1.01, "HISS": 1.09, "r²SCAN": 0.91}, "phonon_energy_meV": {"HSE06": 48, "DD-r²SCAN": 50, "HISS": 49, "r²SCAN": 49}, "Huang_Rhys_factor": {"HSE06": 19.0, "DD-r²SCAN": 19.0, "HISS": 21.0, "r²SCAN": 18.0}}], "electron_capture": {"reaction": "As_Si–N_C(+2) + e⁻ → As_Si–N_C(+1)", "centre": "attractive", "energy_released_eV": {"HSE06": 1.31, "DD-r²SCAN": 1.63, "HISS": 1.55, "r²SCAN": 1.27}, "barrier_rests_on_an_extended_curve_in": "HSE06, DD-r²SCAN, HISS and r²SCAN", "barrier_on_the_curves_eV": {"HSE06": 0.06, "DD-r²SCAN": "0.1 to 0.3, by where the extension begins", "HISS": "0.0 to 0.2, by where the extension begins", "r²SCAN": 0.06}, "Marcus's_barrier_eV": {"HSE06": 0.02, "DD-r²SCAN": 0.08, "HISS": 0.03, "r²SCAN": 0.03}, "emitted_light_eV": {"DD-r²SCAN": 0.62, "HISS": 0.45}, "absorbed_light_that_frees_the_carrier_eV": {"HSE06": 2.39, "DD-r²SCAN": 2.73, "HISS": 2.78, "r²SCAN": 2.25}, "direct_multiphonon_cross_section_at_300_K_cm²": {"HSE06": 7.3e-14, "r²SCAN": 7.2e-14}, "in_HSE06": {"coupling_eV_per_u½Å": 0.05, "coupling_taken_at": "As_Si–N_C(+1)", "Sommerfeld_factor_at_300_K": 19.0, "coefficient_at_300_K_cm³_per_s": 1.4e-06, "cross_section_cm²": {"150 K": 1.3e-13, "450 K": 5.6e-14}, "its_activation_energy_near_300_K_eV": -0.02}}, "hole_capture": {"reaction": "As_Si–N_C(+1) + h⁺ → As_Si–N_C(+2)", "centre": "repulsive", "energy_released_eV": {"HSE06": 1.83, "DD-r²SCAN": 1.87, "HISS": 2.14, "r²SCAN": 1.33}, "barrier_on_the_curves_eV": {"r²SCAN": 0.05}, "Marcus's_barrier_eV": {"HSE06": 0.16, "DD-r²SCAN": 0.16, "HISS": 0.2, "r²SCAN": 0.04}, "emitted_light_eV": {"HSE06": 0.75, "DD-r²SCAN": 0.78, "HISS": 0.9, "r²SCAN": 0.36}, "its_width_at_0_K_eV": {"HSE06": 0.51, "DD-r²SCAN": 0.5, "HISS": 0.52}, "absorbed_light_that_frees_the_carrier_eV": {"DD-r²SCAN": 2.88, "HISS": 3.23}, "direct_multiphonon_cross_section_at_300_K_cm²": {"HSE06": 1.7e-19, "DD-r²SCAN": 1.1e-19, "HISS": 4.8e-20, "r²SCAN": 1.4e-18}, "its_range_among_the_hybrids_in_decades": 0.5, "in_HSE06": {"coupling_eV_per_u½Å": 0.068, "coupling_taken_at": "As_Si–N_C(+1)", "Sommerfeld_factor_at_300_K": 0.0028, "coefficient_at_300_K_cm³_per_s": 1.6e-12, "cross_section_cm²": {"150 K": 1.4e-20, "450 K": 8e-19}, "its_activation_energy_near_300_K_eV": 0.1}}, "agreement_between_methods": {"the_level_lies": {"in the gap's upper half": "HSE06, DD-r²SCAN, HISS and r²SCAN"}, "the_lower_barrier_on_the_curves_is": {"the electron's": "HSE06", "neither, within 0.05 eV or both too high": "r²SCAN"}, "the_electron's_capture_is": {"inverted": "HSE06, DD-r²SCAN, HISS and r²SCAN"}, "the_hole's_capture_is": {"inverted": "HSE06, DD-r²SCAN, HISS and r²SCAN"}, "range_of_λ_among_the_hybrids_as_percent_of_its_mean": 14}, "atoms_in_HSE06": {"orbital_that_takes_the_carrier": "By Löwdin's projections at x = 0.5 and one k-point, which can make like atoms differ, it has 40% on As1 (mostly p) and 21% on N1 (mostly p), and 3% on the half of the atoms that is furthest from the defect.", "bonds_and_near_distances_that_change_most_Å_from_+2_to_+1": ["As1–N1 1.955 → 2.393", "Si3–N1 1.933 → 1.801", "Si2–N1 1.923 → 1.805", "Si1–N1 1.923 → 1.805", "Si5–C3 1.927 → 1.879", "C1–Si4 1.926 → 1.881"], "columns": "atom | place at x = 0, in Å from the defect's middle | move to x = 1, in Å | moments at x = 0 and 1, in μB | Bader charges likewise", "nearest_atoms": ["As1 | 0.00 0.92 0.33 | 0.01 0.08 0.04 | 0.00 0.35 | 1.60 1.16", "N1 | 0.00 -0.92 -0.33 | 0.00 -0.32 -0.13 | 0.00 0.22 | -2.08 -2.21", "C1 | 1.56 1.77 -0.33 | 0.03 0.07 0.01 | 0.00 0.04 | -2.31 -2.36", "C2 | -1.56 1.77 -0.33 | -0.02 0.06 0.01 | 0.00 0.04 | -2.31 -2.36", "C3 | 0.00 0.87 2.23 | 0.00 0.06 0.06 | 0.00 0.05 | -2.32 -2.38", "Si1 | 1.58 -1.81 0.32 | -0.04 -0.03 -0.04 | 0.00 0.01 | 2.90 2.93", "Si2 | -1.58 -1.81 0.32 | 0.04 -0.04 -0.04 | 0.00 0.01 | 2.90 2.93", "Si3 | 0.00 -0.90 -2.26 | 0.00 -0.07 0.03 | 0.00 0.02 | 2.89 2.92", "Si4 | 1.54 3.59 0.32 | 0.01 0.02 0.00 | 0.00 0.03 | 2.86 2.87", "Si5 | 0.00 2.70 2.85 | 0.00 0.02 0.02 | 0.00 0.03 | 2.85 2.87"]}, "curves_in_HSE06": {"columns": "x | Q in u½Å | the cell's energy in eV above its own minimum, of As_Si–N_C(+2) | of As_Si–N_C(+1). Brackets mark a point that the curve leaves out, as one charge's electrons are changing their state there or before it, and a dash one that wasn't obtained.", "points": ["-0.97 | -1.80 | 2.674 | –", "-0.78 | -1.44 | 1.461 | –", "-0.56 | -1.04 | 0.651 | –", "-0.34 | -0.62 | 0.203 | (1.178)", "0.00 | 0.00 | 0.000 | (0.784)", "0.25 | 0.46 | 0.082 | 0.496", "0.50 | 0.93 | 0.296 | 0.234", "0.75 | 1.39 | 0.606 | 0.060", "1.00 | 1.85 | 0.994 | 0.000", "1.38 | 2.56 | 1.712 | 0.138", "1.80 | 3.34 | 2.647 | 0.586", "2.26 | 4.19 | 3.795 | 1.381", "2.77 | 5.12 | (5.179) | 2.582"]}, "host_crystal": {"primitive_cell_Å": ["3.0779 0.0000 0.0000", "-1.5390 2.6655 0.0000", "0.0000 0.0000 10.0772"], "supercell_matrix": [[0, 4, 0], [2, -1, -1], [-5, -2, 0]], "nearest_image_Å": 12.3, "means_over_directions_in_r²SCAN": {"optical_permittivity": 6.64, "static_permittivity": 10.0, "mean_longitudinal_optical_phonon_meV": 121}, "masses_of_one_band_and_valley_in_HSE06": {"electron": {"density_of_states": 0.35, "harmonic_mean": 0.34}, "hole": {"density_of_states": 1.6, "harmonic_mean": 0.68}}}, "notes_on_the_results": {"notes_with_values_in_HSE06_unless_they_name_another_method": ["As_Si–N_C(+1) is never the lowest charge (a negative U), by at least 0.00 eV: +2 and 0 are equal at 1.83 eV from the valence band's edge.", "In the search for starts this pair at +2 lay above its separated parts at every Fermi level, so there it isn't bound, and would last only while they can't move.", "In DD-r²SCAN and HISS the range of the electron's barrier includes an extension from a point at which two orbitals seem to mix, which tends to be too high.", "In DD-r²SCAN the curves leave out one or more points at or between the minima, from where the energy or slope breaks from their trend, so barriers beyond that are less sure.", "In HISS the carrier changes its orbital on the defect between the minima. The curves keep to one orbital, so barriers beyond that change are less sure."]}, "run_times": ["HSE06 relaxation and search for lower electronic states in our DFT code, 3 runs (160 atoms): 30 to 35 s each on one H100.", "HSE06 in our DFT code: both charges' relaxations, the points of both curves, and the searches for lower electronic states (160 atoms): 207 s on one H100.", "HSE06 relaxation of the perfect supercell, and band edges in the primitive cell, in our DFT code (160 atoms): 14 s on one H200.", "HSE06 electron–phonon couplings with the band edges in our DFT code (160 atoms): 145 s on one H100.", "DD-r²SCAN in our DFT code: both charges' relaxations, the points of both curves, and the searches for lower electronic states (160 atoms): 310 s on one H100.", "DD-r²SCAN relaxation of the perfect supercell, and band edges in the primitive cell, in our DFT code (160 atoms): 15 s on one H200.", "HISS in our DFT code: both charges' relaxations, the points of both curves, and the searches for lower electronic states (160 atoms): 289 s on one H100.", "HISS relaxation of the perfect supercell, and band edges in the primitive cell, in our DFT code (160 atoms): 38 s on one H200.", "r²SCAN in our DFT code: both charges' relaxations, the points of both curves, and the searches for lower electronic states (160 atoms): 1,434 s on 32 vCPUs (AMD EPYC 9755).", "r²SCAN relaxation of the perfect supercell, and band edges in the primitive cell, in our DFT code (160 atoms): 17 s on 32 vCPUs (AMD EPYC)."]}